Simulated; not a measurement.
{"formula": "ZnS", "space_group": "R3m", "property": "refractive index and optical absorption", "method": {"name": "r²SCAN by independent particles, moved to HSE06's gap, without excitons, local fields, phonons or spin–orbit coupling", "program": "dft", "known_error": "In our tests on 54 crystals with direct gaps over 1.2 eV, it missed the refractive index measured below the gap by 3% on average, while Abbe numbers were about a quarter too high, and absorption near the edge was often only half the measured."}, "notes": ["The onsets share the error of HSE06's gap. In our tests on 150 semiconductors to which it gave 1 to 4 eV, HSE06 missed the measured gap by 0.3 eV on average, and was up to about 1 eV too narrow in ionic ones.", "The remaining notes are on the crystal's structure and ground state.", "The gap in r²SCAN is typically 20 to 30% too narrow, by our tests."], "values": {"refractive_index_at_long_wavelengths": 2.28, "electronic_permittivity": 5.21, "refractive_index_at_589_nm": 2.37, "birefringence_at_long_wavelengths": 0.004, "birefringence_at_589_nm": 0.005, "abbe_number": 20, "onset_of_direct_absorption_at_1_per_μm_eV": 3.41, "onset_above_band_gap_eV": 0.03, "onset_of_direct_absorption_at_10_per_μm_eV": 4.6, "direct_absorption_at_589_nm_per_μm": 0, "efficiency_of_an_ideal_solar_cell_0.5_μm_thick_by_direct_absorption_percent": 1.6}, "measured": ["Measured on ZnS (phase not stated): electronic permittivity 5.13 (single crystal, square of refractive index extrapolated to long wavelength, prism refraction).", "Measured on ZnS (zincblende, F-43m): electronic permittivity 5.14.", "Measured on ZnS (zincblende, F-43m): electronic permittivity 5.35.", "Measured on ZnS (cubic, F-43m): refractive index 2.4 (at 632 nm, 298 K).", "Measured on ZnS (phase not stated): refractive index 2.356 (Ag-activated).", "Measured on ZnS (β, F-43m): refractive index 2.3 (300 K).", "Measured on ZnS (wurtzite, P63mc): size of the birefringence 0.02.", "Measured on ZnS (wurtzite, P63mc): size of the birefringence 0.004 (single crystal, at 1400 nm)."], "structure": {"cell": {"a": 3.81, "c": 168.143}, "sites": [["Zn", "3a", 0, 0, 0], ["Zn", "3a", 0, 0, 0.0371], ["Zn", "3a", 0, 0, 0.0741], ["Zn", "3a", 0, 0, 0.1296], ["Zn", "3a", 0, 0, 0.1667], ["Zn", "3a", 0, 0, 0.2222], ["Zn", "3a", 0, 0, 0.2778], ["Zn", "3a", 0, 0, 0.3148], ["Zn", "3a", 0, 0, 0.3889], ["Zn", "3a", 0, 0, 0.4445], ["Zn", "3a", 0, 0, 0.5186], ["Zn", "3a", 0, 0, 0.5741], ["Zn", "3a", 0, 0, 0.6296], ["Zn", "3a", 0, 0, 0.6852], ["Zn", "3a", 0, 0, 0.7593], ["Zn", "3a", 0, 0, 0.8149], ["Zn", "3a", 0, 0, 0.8704], ["Zn", "3a", 0, 0, 0.9259], ["S", "3a", 0, 0, 0.0232], ["S", "3a", 0, 0, 0.0603], ["S", "3a", 0, 0, 0.1158], ["S", "3a", 0, 0, 0.1528], ["S", "3a", 0, 0, 0.2084], ["S", "3a", 0, 0, 0.2639], ["S", "3a", 0, 0, 0.301], ["S", "3a", 0, 0, 0.375], ["S", "3a", 0, 0, 0.4306], ["S", "3a", 0, 0, 0.5047], ["S", "3a", 0, 0, 0.5602], ["S", "3a", 0, 0, 0.6157], ["S", "3a", 0, 0, 0.6713], ["S", "3a", 0, 0, 0.7454], ["S", "3a", 0, 0, 0.8009], ["S", "3a", 0, 0, 0.8565], ["S", "3a", 0, 0, 0.912], ["S", "3a", 0, 0, 0.9861]], "relaxed_in": "r²SCAN", "starting_structure": "a calculated one from the Materials Project"}, "ground_state": {"method": "r²SCAN", "program": "dft", "energy_above_hull_meV_per_atom": 0, "magnetic_order": "none"}, "notes_on_the_results": {"notes": ["Every transition is moved up by 0.67 eV, which makes the least direct gap 3.39 eV, as in HSE06. That is also its band gap.", "The transition across r²SCAN's least direct gap, at Γ, is allowed: its Kane energy 2|p|²/m is 11.10 eV, as a mean over polarisations. That is summed over the 7 transitions within about 0.03 eV of the lowest.", "The polarisations' onsets lie close together: their spread, from where one reaches 1 per μm to where all do, is 0.02 eV.", "Up to 10 eV, the mean ε₂, smoothed by 0.1 eV, has peaks of 15 at 7.1 eV and 8.8 at 8.8 eV."]}, "run_times": {"this_property": ["HSE06 single point with band energies (36 atoms, 49 k-points, bands at 1 k-point): 2.4 min on 32 vCPUs (Intel Xeon).", "r²SCAN single point with independent-particle optics (36 atoms, 64 k-points, 298 bands, k·p interpolation between the k-points): 87 s on 16 vCPUs (Intel Xeon).", "r²SCAN single point with independent-particle optics (36 atoms, 64 k-points, 1 k-point for the optics, 64 empty bands): 42 s on 16 vCPUs (Intel Xeon).", "Together these used 1.8 vCPU-hours."]}}